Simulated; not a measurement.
{"formula": "Sc2ZrZn3", "space_group": "P4/mmm", "property": "a calculation that gave no result", "of": {"calculation": "magnetocrystalline anisotropy", "settings": {"functional": "r2SCAN", "self-consistent": false}}, "method": {"name": "magnetocrystalline anisotropy, for the crystal as relaxed in r²SCAN", "program": "dft"}, "caution": "The crystal's structure or ground state is in some doubt; see the notes after the results.", "structure": {"cell": {"a": 3.322, "c": 10.01}, "sites": [["Sc", "2g", 0, 0, 0.3333], ["Zr", "1a", 0, 0, 0], ["Zn", "1d", 0.5, 0.5, 0.5], ["Zn", "2h", 0.5, 0.5, 0.1688]], "relaxed_in": "r²SCAN", "starting_structure": "a calculated one from the Alexandria database"}, "ground_state": {"method": "r²SCAN", "program": "dft", "energy_above_hull_meV_per_atom": 7, "magnetic_order": "ferromagnetic"}, "notes_on_the_results": {"notes": ["The anisotropy is not settled, since the spins' response to spin–orbit coupling could not be solved.", "The remaining notes are on the crystal's structure and ground state.", "DFT often gives a metal weak moments that the real one lacks, so this one's may not be real."]}, "run_times": {"this_calculation": ["r²SCAN single point with force-theorem magnetic anisotropy, stopped by an error (6 atoms, 432 k-points, spin-polarised): 16 s on 16 vCPUs (AMD EPYC)."]}}